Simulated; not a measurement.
{"formula": "Fr3VCl6·4H2O", "space_group": "Immm", "property": "magnetic ground state among collinear orders", "method": {"name": "r²SCAN+U (U = 1 eV on V)", "program": "dft", "known_error": "On oxides and halides with a U in our tests, it told rightly whether a magnet has a net moment or is an antiferromagnet in 158 of 184, missed measured ordered moments by 0.3 μB on average, and gave an order to 10 of 11 that really have none."}, "notes": ["The moments are spins alone, and a site's is that within a sphere whose radius is about 0.4 of its atom's shortest bond.", "The values with spin–orbit coupling rest on a further run, with no atom moved and the spins started along c. All the others leave it out.", "Nearly all the compounds of Fr from which the hull is built are copies of like elements' compounds, so a missing competing phase is likelier than usual.", "In our tests on five chlorides and bromides, the gap in r²SCAN with a U was up to 1.5 eV too narrow."], "caution": "Some of these results are doubtful; see the notes after them.", "values": {"magnetic_order": "ferromagnetic", "kind_of_order_is_decided_in_this_method": false, "net_moment_μB_per_formula_unit": 2.0, "magnetisation_T": 0.05, "site_moments_μB": {"V": 1.54}, "with_spin_orbit": {"sizes_of_spin_moments_μB": {"V": 1.54}, "net_spin_moment_μB_per_formula_unit": 2.0}, "without_it_on_the_same_k_points": {"sizes_of_spin_moments_μB": {"V": 1.54}, "net_spin_moment_μB_per_formula_unit": 2.0}, "list_of_orders": [{"order": "spins opposed in none of the V–V pairs at 6.09 Å, none at 8.50 Å and all at 10.47 Å", "energy_meV_per_magnetic_atom": -0.1}, {"order": "spins opposed in all of the V–V pairs at 6.09 Å, all at 8.50 Å and half at 10.47 Å", "energy_meV_per_magnetic_atom": -0.1}, {"order": "spins opposed in none of the V–V pairs at 6.09 Å, all at 8.50 Å and half at 10.47 Å", "energy_meV_per_magnetic_atom": -0.1}, {"order": "spins opposed in all of the V–V pairs at 6.09 Å, none at 8.50 Å and half at 10.47 Å", "energy_meV_per_magnetic_atom": 0.0}, {"order": "parallel spins", "energy_meV_per_magnetic_atom": 0}]}, "structure": {"cell": {"a": 6.093, "b": 8.5, "c": 18.152}, "sites": [["Fr", "2a", 0, 0, 0], ["Fr", "4j", 0.5, 0, 0.1861], ["V", "2c", 0.5, 0.5, 0], ["O", "8m", 0.2296, 0, 0.4217], ["H", "16o", 0.2001, 0.4061, 0.1003], ["Cl", "4h", 0, 0.2802, 0.5], ["Cl", "8l", 0, 0.2488, 0.1554]], "relaxed_in": "r²SCAN+U (U = 1 eV on V)", "starting_structure": "a guess, made by putting other elements into another crystal's structure, with its cell estimated from like compounds, by learned potentials and a fit to DFT's volumes"}, "ground_state": {"method": "r²SCAN+U", "program": "dft", "energy_above_hull_meV_per_atom": 0}, "notes_on_the_results": {"notes": ["By their coarse meshes of k-points, the list's energies can be several meV off.", "The lowest orders that were compared lie within 1 meV per magnetic atom of each other, so in this method the crystal would order only below about 10 K, if at all, unless other pairs of spins couple more strongly.", "The magnetic order is undecided, since the lowest states are too close to rank with confidence. One of them has opposed spins and no net moment, and the values are for another.", "This is the lowest state found from six collinear starts. The list's distances and energies, per V, are from rougher runs with fewer k-points, on the structure relaxed from parallel spins. With the full k-points, and relaxed only where that promised a gain, the best other state lies within 0.1 meV per V of it. In the rougher runs, an opposed order at 0.0 meV per V has a gap in r²SCAN+U that is 0.07 eV wider than parallel spins'. The list leaves out the state without moments, which lies at +1972.", "The electrons with a U may settle in several states, and this is the lowest that a search found in this cell."]}}